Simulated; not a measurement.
{"formula": "Sc2Pd4GaSn", "space_group": "R-3m", "property": "relaxed structure and formation energy", "method": {"name": "r²SCAN", "program": "dft", "known_error": "On alloys and other crystals with few anions or none in our tests, it missed measured formation enthalpies by 0.05 eV per atom and volumes by 1.5% on average. Its competing phases and elements may have used one too. Put on one zero, their energies agreed within 0.13 meV per atom in nine of ten, but about one magnetic run in fifty ended in another state."}, "notes": ["A learned potential took the relaxation's first steps, and DFT finished it. No distortion of lower symmetry was looked for, except any that an order of spins or orbitals brings, so the crystal may be unstable against one.", "The values with spin–orbit coupling rest on a further run, with no atom moved. All the others leave it out.", "The hull is built from a list of measured and predicted phases of these elements, in the same method. Most of those were relaxed by a learned potential and then loosely by DFT, which in a few left the potential's cell as it was.", "In our tests the cohesive energies of 22 transition metals missed by 0.4 eV per atom on average, and a compound carries its elements' errors in proportion.", "The states at the Fermi level are averaged over about 0.1 eV.", "A label such as Pd1 counts that element's sites, in the structure's order.", "Our list of phases has no other structure of this formula, so none was compared.", "r²SCAN puts grey tin, the reference for Sn, about 0.1 eV per atom too far below white tin, the metal (against the real difference in Mehl et al., arXiv:2010.07168). So a metal's formation energy can be about 0.1 eV too high for each Sn atom, as our fit to measured intermetallics also finds, with a wide scatter. That changes its energy above the hull only where elemental Sn is a competing phase."], "structure": {"cell": {"a": 4.553, "c": 22.33}, "sites": [["Sc", "6c", 0, 0, 0.2514], ["Pd", "6c", 0, 0, 0.1193], ["Pd", "6c", 0, 0, 0.3722], ["Ga", "3a", 0, 0, 0], ["Sn", "3b", 0, 0, 0.5]], "relaxed_in": "r²SCAN", "before_relaxation": {"source": "a calculated one from the Alexandria database", "space_group": "R-3m", "cell": {"a": 4.584, "c": 22.52}, "sites": [["Sc", "6c", 0, 0, 0.2514], ["Pd", "6c", 0, 0, 0.1204], ["Pd", "6c", 0, 0, 0.3719], ["Ga", "3a", 0, 0, 0], ["Sn", "3b", 0, 0, 0.5]]}}, "values": {"formation_energy_eV_per_atom": -0.883, "energy_above_hull_meV_per_atom": 2, "cohesive_energy_eV_per_atom": 4.7, "band_gap_eV": 0.0, "states_at_fermi_level_per_eV_per_atom": 0.46, "unenhanced_sommerfeld_coefficient_mJ_per_K2_per_mol_of_atoms": 1.09, "density_g_per_cm3": 8.75, "volume_Å3_per_atom": 16.71, "magnetic_order": "none", "formation_energy_with_spin_orbit_eV_per_atom": -0.879, "band_gap_with_spin_orbit_eV": 0.0, "states_at_fermi_level_with_spin_orbit_per_eV_per_atom": 0.46, "dimensions_of_bonding": 3, "is_polar": false, "nearest_neighbours_Å": {"Pd–Ga": 2.66, "Sc–Pd": 2.7, "Pd–Sn": 2.83}, "neighbours": {"Sc": "8 Pd at 2.70 to 2.95 Å, 3 Ga at 3.20 Å and 3 Sn at 3.24 Å", "Pd1": "1 Ga at 2.66 Å, 4 Sc (3 at 2.76 and 1 at 2.95 Å), 3 Sn at 2.83 Å and 3 Pd at 3.18 Å", "Pd2": "4 Sc (1 at 2.70 and 3 at 2.80 Å), 3 Ga at 2.77 Å, 1 Sn at 2.85 Å and 6 Pd (3 at 3.15 and 3 at 3.18 Å)", "Ga": "8 Pd (2 at 2.66 and 6 at 2.77 Å) and 6 Sc at 3.20 Å", "Sn": "8 Pd (6 at 2.83 and 2 at 2.85 Å) and 6 Sc at 3.24 Å"}, "lowest_mixture_of_other_formulas": [{"formula": "ScPd2Ga", "space_group": "Fm-3m", "share_of_atoms": 0.5, "formation_energy_eV_per_atom": -0.882, "structure_is_from": "the Materials Project"}, {"formula": "ScPd2Sn", "space_group": "Fm-3m", "share_of_atoms": 0.5, "formation_energy_eV_per_atom": -0.888, "structure_is_from": "the Materials Project"}], "energy_above_that_mixture_meV_per_atom": 2}, "notes_on_the_results": {"notes": ["The formation energy is relative to hcp Sc (ferromagnetic in r²SCAN, unlike the real metal; the moments lower it by about 40 meV per atom), fcc Pd (ferromagnetic in r²SCAN, unlike the real metal; the moments lower it by about 10 meV per atom), α-Ga and grey Sn.", "No lower state came from starting with parallel spins."]}, "run_times": {"relaxation_and_ground_state": ["The learned potential PET-MAD, first guess at the structure, which DFT may not use (8 atoms): 11 s on 4 vCPUs (AMD EPYC).", "r²SCAN single point, 5 runs (8 atoms): from 9 s (64 k-points, spin-polarised) to 18 s (256 k-points, spin-polarised, light settings) on 4 vCPUs (AMD EPYC), summing to 62 s.", "r²SCAN relaxation (8 atoms, 256 k-points, 6 steps): 19 s on 4 vCPUs (AMD EPYC).", "r²SCAN single point with band energies (8 atoms, 392 k-points, bands at 180 k-points): 11 s on 16 vCPUs (AMD EPYC).", "r²SCAN single point with density of states (8 atoms, 196 k-points, 1,568-point k-mesh for the density of states): 17 s on 4 vCPUs (AMD EPYC).", "r²SCAN+SOC single point with density of states (8 atoms, 196 k-points, 1,568-point k-mesh for the density of states): 23 s on 16 vCPUs (AMD EPYC).", "Together these used 16 vCPU-minutes."]}}